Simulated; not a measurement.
{"formula": "Zr2Cr3Ir", "space_group": "Cmcm", "property": "magnetic ordering temperature, exchange couplings and magnons", "method": {"name": "r²SCAN linear response, with a classical Monte Carlo", "program": "The DFT code and UppASD 6.0.2"}, "notes": ["The spins are turned slightly, with all the electrons free to relax, and the energy is mapped on E = −Σ J e·e over pairs of unit vectors, so a positive J favours parallel spins.", "The model leaves out anisotropy, which can hold a collinear order against a small gain.", "The Curie–Weiss temperature is much rougher than an ordering temperature, and can have the wrong sign where couplings compete.", "A coupling's neighbours are the number of such pairs that an atom of its first site has, on average.", "An element's sites are numbered as they come in the structure.", "The values leave out spin–orbit coupling.", "The remaining notes are on the crystal's structure and ground state.", "r²SCAN puts the magnetic metals Cr, Fe and Co too low in energy beside many of their compounds, so one that has been made can seem unstable, most of all where that element is among its competing phases.", "r²SCAN can give a metal moments that are too large, or that the real one lacks, and can choose the wrong order."], "caution": "Some of these results are doubtful; see the notes after them.", "structure": {"cell": {"a": 5.286, "b": 8.56, "c": 8.661}, "sites": [["Zr", "8f", 0, 0.3348, 0.0641], ["Cr", "4c", 0, 0.8264, 0.25], ["Cr", "8g", 0.248, 0.5859, 0.25], ["Ir", "4a", 0, 0, 0]], "relaxed_in": "r²SCAN", "starting_structure": "a calculated one, made by putting other elements into a structure from the Materials Project or the Crystallography Open Database and relaxing it with the learned potential PET-OMat"}, "values": {"curie_temperature_K": null, "mean_field_temperature_K": null, "curie_weiss_temperature_K": -1120, "model_keeps_the_order": false, "magnon_bandwidth_meV": null, "mean_spins_with_what_they_induce_μB": {"Cr2": 1.88, "Cr1": 1.86}, "chief_couplings": [{"pair": "Cr2–Cr1", "distance_Å": 2.44, "neighbours": 1, "spins": "opposed", "J_meV": -241.4}, {"pair": "Cr2–Cr1", "distance_Å": 2.59, "neighbours": 1, "spins": "opposed", "J_meV": -57.8}, {"pair": "Cr2–Cr2", "distance_Å": 2.62, "neighbours": 1, "spins": "parallel", "J_meV": -128.3}, {"pair": "Cr2–Cr2", "distance_Å": 2.66, "neighbours": 1, "spins": "parallel", "J_meV": 61.6}, {"pair": "Cr2–Cr2", "distance_Å": 4.57, "neighbours": 2, "spins": "parallel", "J_meV": -16.9}, {"pair": "Cr2–Cr2", "distance_Å": 5.28, "neighbours": 2, "spins": "parallel", "J_meV": -16.3}, {"pair": "Cr2–Cr2", "distance_Å": 5.28, "neighbours": 4, "spins": "parallel", "J_meV": 5.8}]}, "ground_state": {"method": "r²SCAN", "program": "dft", "energy_above_hull_meV_per_atom": 115, "magnetic_order": "ferrimagnetic", "kind_of_order_is_decided_in_this_method": null}, "notes_on_the_results": {"notes": ["In this calculation it is a metal. The moment on Zr (0.24 μB) counts as induced, and not as a spin. Induced moments are by Hirshfeld's partitioning.", "All of one atom's couplings add up to: Cr2 +243, Cr1 +596 meV. In such a sum each counts as positive where it favours this order. The model fades them out between 12 and 24 Å, and each sum is of the faded ones, though the chief couplings are given whole. In the model, parallel spins lie 325 meV per spin above this order, with the structure held.", "Cooled in UppASD, the model ends in a spiral or canted state, 6.9 meV per spin below this order. That gain is 3.7% of the cooled state's energy. In that state the Cr2–Cr1 pairs at 2.44 Å that are opposed in this order have a mean cosine of −0.75, and the Cr2–Cr2 pairs at 2.62 Å that are parallel in this order have a mean cosine of +0.14.", "In a classical Monte Carlo (UppASD) the cooled state orders at 442 K, against 1560 K in mean field. Since that state isn't the collinear order that was calculated, neither of its temperatures is given as a value. Couplings from small turns may not hold so far from the calculated order, so they suggest only that turning some spins would lower it. In a ferrimagnet the Curie–Weiss temperature describes only the susceptibility far above the transition, and says little about the transition itself.", "The response is on a k-mesh of 500 points, with a smearing of 0.1 eV.", "A metal's distant couplings converge slowly. In our test on 142 metals of up to 16 atoms, by the force theorem, a k-mesh 1.5 times as fine, with the couplings faded out by 36 Å, changed the mean-field temperature by a median 1%. It changed those stiffnesses and magnon speeds that we would give as values by a median 3%, and one in ten by over 14%, and it reversed the order's stability against small turns in 9 of the metals.", "The remaining notes are on the crystal's structure and ground state.", "Whether the kind of order is decided isn't given, since it didn't pass our checks.", "The crystal's relaxation began in space group P6_3/mmc with 12 atoms in the primitive cell, and didn't keep that symmetry.", "A non-collinear magnetic order, of which none was calculated, is likely to be lower."]}, "run_times": {"this_property": ["r²SCAN single point (12 atoms, 96 k-points, spin-polarised, light settings): 14 s on 4 vCPUs (AMD EPYC).", "r²SCAN single point with exchange couplings (12 atoms, 500 k-points, spin-polarised): 21 min on 16 vCPUs (Intel Xeon).", "UppASD, classical Heisenberg Monte Carlo temperature scan with the model's ground state (6 spins and 5,298 couplings per cell, supercells of some thousands of spins): 10 min on 4 vCPUs (AMD EPYC).", "Together these used 6.2 vCPU-hours."]}}